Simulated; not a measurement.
{"formula": "FeH3C4PO4", "space_group": "Cc", "property": "electric field gradients and quadrupole couplings", "method": {"name": "r²SCAN+rVV10", "program": "dft", "known_error": "In our tests on 74 crystals, 83 quadrupole couplings of various elements lay typically 10% from the measured ones, and within 25% four times in five, though small ones can be far off."}, "notes": ["The gradients are for atoms at rest. Vzz is the tensor's principal value of largest size. A coupling is the size of eQVzz/h, for the isotope's tabulated quadrupole moment Q (Stone, IAEA, INDC(NDS)-0833, 2021). A site's number counts its element's sites in the structure's order.", "Our tests had no ²H. Where water or a CH₃, NH₃ or NH₄ group turns, a measured coupling is an average, and can be far smaller.", "The remaining notes are on the crystal's structure and ground state.", "In a crystal of molecules, the gap in r²SCAN+rVV10 was typically 35 to 45% narrower than by G₀W₀ in our tests."], "values": {"sites": {"Fe": {"Vzz_1e21_V_per_m2": 12.9, "asymmetry": 0.08}, "H1": {"Vzz_1e21_V_per_m2": 1.74, "asymmetry": 0.01, "isotope": "2H", "quadrupole_coupling_size_MHz": 0.12, "highest_NQR_line_MHz": 0.09}, "H2": {"Vzz_1e21_V_per_m2": 1.77, "asymmetry": 0.01, "isotope": "2H", "quadrupole_coupling_size_MHz": 0.123, "highest_NQR_line_MHz": 0.092}, "H3": {"Vzz_1e21_V_per_m2": 1.75, "asymmetry": 0.01, "isotope": "2H", "quadrupole_coupling_size_MHz": 0.121, "highest_NQR_line_MHz": 0.091}, "C1": {"Vzz_1e21_V_per_m2": -6.43, "asymmetry": 0.25}, "C2": {"Vzz_1e21_V_per_m2": -6.5, "asymmetry": 0.03}, "C3": {"Vzz_1e21_V_per_m2": -6.51, "asymmetry": 0.22}, "C4": {"Vzz_1e21_V_per_m2": -6.41, "asymmetry": 0.26}, "P": {"Vzz_1e21_V_per_m2": -4.97, "asymmetry": 0.14}, "O1": {"Vzz_1e21_V_per_m2": 1.86, "asymmetry": 0.24, "Vzz_axis": "at 89° to its shortest bond (to C)", "isotope": "17O", "quadrupole_coupling_size_MHz": 1.15, "highest_NQR_line_MHz": 0.342}, "O2": {"Vzz_1e21_V_per_m2": -0.61, "asymmetry": 0.55, "Vzz_axis": "towards a neighbouring C", "isotope": "17O", "quadrupole_coupling_size_MHz": 0.378, "highest_NQR_line_MHz": 0.108}, "O3": {"Vzz_1e21_V_per_m2": 1.82, "asymmetry": 0.22, "Vzz_axis": "at 88° to its shortest bond (to C)", "isotope": "17O", "quadrupole_coupling_size_MHz": 1.13, "highest_NQR_line_MHz": 0.335}, "O4": {"Vzz_1e21_V_per_m2": 2.16, "asymmetry": 0.05, "Vzz_axis": "at 88° to its shortest bond (to C)", "isotope": "17O", "quadrupole_coupling_size_MHz": 1.33, "highest_NQR_line_MHz": 0.4}}}, "structure": {"cell": {"a": 11.562, "b": 6.78, "c": 9.061, "beta": 106.83}, "sites": [["Fe", "4a", 0, 0.1693, 0], ["H", "4a", 0.1412, 0.1979, 0.7535], ["H", "4a", 0.2504, 0.3089, 0.972], ["H", "4a", 0.2303, -0.0044, 0.9341], ["C", "4a", 0.0892, 0.298, 0.1635], ["C", "4a", 0.3756, 0.3326, 0.5754], ["C", "4a", 0.4219, 0.1897, 0.3376], ["C", "4a", 0.4955, 0.4092, 0.983], ["P", "4a", 0.1601, 0.1682, 0.9119], ["O", "4a", 0.1468, 0.3836, 0.2692], ["O", "4a", 0.2943, 0.3355, 0.6241], ["O", "4a", 0.3695, 0.0983, 0.2321], ["O", "4a", 0.4913, 0.2397, 0.9733]], "relaxed_in": "r²SCAN+rVV10", "starting_structure": "a measured one from the Crystallography Open Database"}, "ground_state": {"method": "r²SCAN+rVV10", "program": "dft", "energy_above_hull_meV_per_atom": 545, "magnetic_order": "none"}, "notes_on_the_results": {"notes": ["By Löwdin's projections, O1's p orbital along the axis of Vzz holds 1.48 electrons, and the two across it 1.55 each on average; O3's p orbital along the axis of Vzz holds 1.49 electrons, and the two across it 1.55 each on average; O4's p orbital along the axis of Vzz holds 1.48 electrons, and the two across it 1.55 each on average. These counts move charge from anions to cations, so they compare only between sites with like neighbours, and to about 0.03 electron. In our tests an imbalance of under 0.2 electron followed the gradient poorly.", "The remaining notes are on the crystal's structure and ground state.", "Its volume ends 7% smaller than in the measured structure from which it began. The calculation leaves out thermal and zero-point expansion."]}, "run_times": {"this_property": ["r²SCAN+rVV10 single point with electric field gradients (26 atoms, 128 k-points): 43 s on 16 vCPUs (Intel Xeon).", "r²SCAN+rVV10 single point (26 atoms, 128 k-points): 37 s on 16 vCPUs (Intel Xeon).", "Together these used 21 vCPU-minutes."]}}